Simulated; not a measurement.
{"material": "amorphous Fe₆₆B₂₆Ga₈", "nominal_atomic_percent": {"B": 26.0, "Fe": 66.0, "Ga": 8.0}, "how_its_cells_were_made": "The learned potential PET-OMat-S 1.0 cooled 4 melts of about 100 atoms (starting temperature 2600 to 3000 K) at 72 to 81 K/ps, with its pressure corrected to DFT's, to 45% of their starting temperature, and then to 300 K in a few ps. VASP, in r²SCAN at one k-point, with collinear spin from a ferromagnetic start, then relaxed each glass's atoms and volume at 0 K. So fast a quench leaves more disorder than a real glass has, and the composition may really crystallise or unmix.", "cell": "Number 4 of 4. One cell's values scatter about the glass's.", "atoms_in_the_cell": {"B": 26, "Fe": 66, "Ga": 8}, "structure": {"method": "A learned potential's quench, relaxed in r²SCAN by VASP.", "cubic_cell_side_angstrom": 10.119, "positions_angstrom": {"B": [[5.27, 5.24, 9.96], [8.21, 2.31, 0.53], [5.17, 3.28, 10.11], [3.2, 7.96, 2.81], [7.63, 3.82, 8.59], [8.15, 2.03, 3.46], [1.67, 6.54, 0.77], [0.35, 6.9, 7.57], [2.61, 5.08, 0.91], [0.12, 1.12, 8.48], [5.29, 1.13, 3.11], [5.43, 8.08, 4.62], [2.48, 4.98, 4.5], [8.69, 8.79, 4.26], [8.74, 1.23, 9.37], [4.94, 2.92, 2.99], [1.72, 7.84, 3.92], [5.74, 4.11, 5.97], [8.97, 3.89, 10.01], [0.74, 2.89, 2.01], [1.82, 0.97, 4.68], [0.43, 3.97, 9.09], [8.2, 8.15, 0.14], [5.99, 5.97, 1.27], [6.97, 0.71, 5.96], [0.26, 6.57, 1.93]], "Fe": [[3.85, 6.84, 0.82], [8.95, 8.57, 2.04], [5.54, 0.55, 7.36], [8.83, 8.09, 8.13], [3.62, 1.76, 4.13], [7.7, 0.03, 0.52], [2.28, 3.09, 0.44], [0.51, 9.66, 3.89], [6.35, 2.35, 4.58], [8.99, 5.47, 8.59], [2.23, 6.13, 2.77], [4.34, 2.67, 6.55], [6.06, 6.06, 5.17], [4.13, 1.92, 8.92], [9.21, 2.8, 7.95], [2.94, 0.67, 6.5], [6.44, 4.56, 2.87], [8.29, 6.1, 1.61], [8.87, 6.68, 6.05], [0.46, 4.6, 3.59], [1.2, 6.27, 5.41], [6.99, 4.21, 0.41], [8.83, 3.49, 2.16], [0.54, 4.74, 0.95], [2.0, 3.17, 5.43], [2.95, 9.34, 4.58], [7.17, 0.0, 3.11], [6.68, 6.67, 7.34], [0.45, 4.6, 6.93], [4.4, 4.3, 4.41], [6.89, 2.49, 6.96], [9.99, 8.78, 6.05], [8.36, 0.32, 7.55], [9.94, 7.09, 10.09], [6.63, 1.97, 9.28], [9.93, 7.21, 3.77], [1.87, 2.71, 7.99], [1.67, 5.62, 8.87], [8.63, 0.65, 4.89], [7.71, 4.66, 6.53], [6.39, 8.12, 1.26], [1.15, 9.64, 7.84], [3.51, 6.93, 4.79], [1.35, 8.44, 1.83], [4.97, 6.61, 2.96], [3.61, 4.3, 9.08], [4.03, 1.79, 1.44], [2.56, 3.59, 2.84], [9.29, 0.98, 2.04], [0.12, 2.3, 0.12], [9.85, 9.58, 9.87], [7.21, 7.54, 3.58], [5.21, 0.12, 5.04], [3.46, 5.06, 6.54], [7.05, 6.56, 9.64], [4.87, 9.16, 2.86], [6.64, 2.16, 1.87], [0.48, 1.27, 6.31], [4.82, 8.21, 6.54], [3.39, 9.22, 0.99], [1.9, 0.98, 2.33], [7.22, 8.74, 5.87], [1.93, 8.07, 9.47], [0.37, 2.12, 3.83], [4.47, 4.42, 1.56], [5.78, 4.41, 8.13]], "Ga": [[2.4, 7.73, 6.89], [5.4, 0.17, 0.4], [4.35, 6.62, 8.44], [8.32, 5.32, 4.11], [1.97, 0.71, 9.91], [3.75, 9.42, 8.51], [6.52, 8.8, 8.59], [9.1, 3.09, 5.45]]}}, "density": {"method": "The volume that VASP's r²SCAN gave after the learned potential's quench.", "known_error": "Against 31 measured amorphous metals it was 3% high on average, and its root-mean-square error in a change was 9%.", "g_per_cm3": 7.25}}